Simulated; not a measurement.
{"formula": "TiH2Br3", "space_group": "P6_3/mmc", "property": "magnetic ground state among collinear orders", "method": {"name": "r²SCAN+U+rVV10 (U = 1.4 eV on Ti)", "program": "dft", "known_error": "On oxides and halides with a U in our tests, it told rightly whether a magnet has a net moment or is an antiferromagnet in 158 of 184, missed measured ordered moments by 0.3 μB on average, and gave an order to 10 of 11 that really have none. Its competing phases and elements may have used any of our builds. Put on one zero, their energies agreed within 0.13 meV per atom in nine of ten, but about one magnetic run in fifty ended in another state."}, "notes": ["The moments are spins alone, and a site's is that within a sphere whose radius is about 0.4 of its atom's shortest bond.", "In our tests on five chlorides and bromides, the gap in r²SCAN with a U was up to 1.5 eV too narrow.", "A U can give moments to a compound with one d electron that really has none, as it does the metal SrVO₃, and VO₂, whose ions really pair."], "caution": "Some of these results are doubtful; see the notes after them.", "values": {"magnetic_order": "antiferromagnetic", "kind_of_order_is_decided_in_this_method": false, "net_moment_μB_per_formula_unit": 0.0, "site_moments_μB": {"Ti": [0.8, -0.8]}, "list_of_orders": [{"order": "the ground state's order (spins opposed in all of the Ti–Ti pairs at 3.18 Å and 2/3 at 7.37 Å)", "energy_meV_per_magnetic_atom": -131}, {"order": "spins opposed in all of the Ti–Ti pairs at 3.18 Å and none at 7.37 Å", "energy_meV_per_magnetic_atom": -130}, {"order": "spins opposed in half of the Ti–Ti pairs at 3.18 Å and 2/3 at 7.37 Å", "energy_meV_per_magnetic_atom": -70}, {"order": "spins opposed in half of the Ti–Ti pairs at 3.18 Å and none at 7.37 Å", "energy_meV_per_magnetic_atom": -70}, {"order": "parallel spins", "energy_meV_per_magnetic_atom": 0}]}, "structure": {"cell": {"a": 7.391, "c": 6.165}, "sites": [["Ti", "2a", 0, 0, 0], ["H", "4f", "1/3", "2/3", 0.1896], ["Br", "6h", 0.8381, 0.6762, 0.25]], "relaxed_in": "r²SCAN+U+rVV10 (U = 1.4 eV on Ti)", "starting_structure": "a calculated one from the Alexandria database"}, "ground_state": {"method": "r²SCAN+U+rVV10", "program": "dft", "energy_above_hull_meV_per_atom": 26}, "notes_on_the_results": {"notes": ["By their coarse meshes of k-points, the list's energies can be several meV off.", "The magnetic order is undecided, since the states that were compared may fill their orbitals differently. The values are for the one that ends lowest. Spins are opposed in all of the Ti–Ti pairs at 3.08 Å. The spins form alternating (102) layers, 2.8 Å apart.", "This is the lowest state found from seven collinear starts. The list's distances and energies, per Ti, are from rougher runs with fewer k-points, on the structure relaxed from parallel spins. With the two compared states relaxed and with the full k-points, this state lies 151 meV per Ti below parallel spins. The list leaves out further states, from 0.0 up.", "This order drops a symmetry axis through the Ti ions, whose partly filled d level can then take a filling of its orbitals that parallel spins may have missed. So its difference from parallel spins may not be a coupling of the spins, and the order is in doubt.", "The electrons with a U may settle in several states, and this is the lowest that a search found in this cell."]}}